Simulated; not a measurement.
{"property": "capture of carriers at a defect's level", "host": "monoclinic HfO₂", "formula": "HfO2", "space_group": "P2_1/c", "defect": "Mg on a site of Hf next to Mg on a site of Hf", "symbol": "Mg_Hf–Mg_Hf", "level": "(0/-1)", "method": "Every value is calculated by DFT, and not measured, in our plane-wave PAW DFT code. Each is under its method's name: the screened hybrid HSE06; DD-r²SCAN, which is r²SCAN with a share of 1/ε∞ = 0.22 of unscreened exact exchange; the middle-range hybrid HISS; or plain r²SCAN, whose gap is too narrow. The cell has 144 sites, on r²SCAN's lattice, with one mean-value k-point and smooth cutoffs centred on 510 eV (HSE06 and HISS) and 540 eV (DD-r²SCAN and r²SCAN). Each charge's start came from a search of many sites, shapes and spins in r²SCAN and HSE06, on an earlier build, or from further HSE06 relaxations that bettered it. HSE06 relaxed those starts. To find two states that a downhill path joins, one charge's structure is then given the other charge and relaxed. Each method relaxed both states at those spins, and followed each along the line through the minima, with closed shells kept unpolarised. Lower electronic states were searched for at both minima's structures, and not at the other points. The points take a looser SCF tolerance than the default, which moved a test's energy by under 0.2 meV. Where the carrier leaves its orbital on the defect, the difference of the two curves is extended as a straight line. Levels have Kumagai and Oba's correction (Phys. Rev. B 89, 195205), and count from that method's own band edges. The ions beyond the cell are added, as a second vibration that a point charge displaces, to the relaxation energies, Huang–Rhys factors, light, barriers and cross-sections. Cross-sections follow Alkauskas, Yan and Van de Walle (Phys. Rev. B 90, 075202), on each method's anharmonic curves. All take HSE06's electron–phonon coupling with the bands within 26 meV of the edge, uncorrected for the cell's charge, and a point charge's Sommerfeld factor at HSE06's harmonic mean mass. That analysis is by our own code. There is no spin–orbit coupling, dispersion term, vibrational entropy or narrowing of the gap by vibrations.", "lab_check": {"result": "This kind missed most of the marks that were set before it was compared with measurements. Only its levels passed. The figures are HSE06's, mostly for Si, Ge and GaN, and no gate oxide or silicon nitride was checked.", "levels": "Passed in HSE06 and DD-r²SCAN, and missed in the other two. 55 of 57 were found, and missed by 0.13 eV on average (10% of the gap), and by up to 0.67. DD-r²SCAN's missed by 0.13, HISS's by 0.18 and r²SCAN's by 0.28. Differences within a host missed by 0.14 eV, which is 90% of their mean size, though those over 0.2 eV had the right sign in 93% of pairs. The only three in oxides (Ga₂O₃ and ZnO) were all about 0.4 eV too shallow (34 to 71% of their depth). HSE06's gaps of GaN and AlN are 8% too narrow, and the other hybrids' 5 to 16% too wide. Oxides' gaps may be further off.", "relaxation_energies": "Missed. 20 were too large by 0.17 eV on average (53% of the measured mean), as an offset and not a factor, and the other hybrids' were larger still. In GaN about 0.07 eV of that comes from how the measured ones are defined. Changes within a host were good to 28%, and those over 0.1 eV had the right sign in 96% of pairs. Ten phonon energies were 37% too low, largely as they leave out the ions beyond the cell.", "light": "Missed. All 16 energies were too low, by 0.45 eV on average (17%; DD-r²SCAN's missed by 12% and HISS's by 11%) and by up to 1.3 in ZnO, though changes over 0.2 eV within a host all had the right sign. Ten widths in GaN were within 11% on average, but their order was unreliable.", "cross_sections": "Missed badly. 30 of 44 got a value. The 16 that release under three times their relaxation energy were off by a median factor of 10, and by up to 10⁵. The other 14 were off by a median factor of about 6,000, and by up to 10¹⁰ or more, nearly all too low, as were all 7 at attractive centres.", "barriers": "Missed. The cross-sections' own had a value for only 11, which missed by 0.02 eV on average, or as much as their size. Of the 16 classical barriers on the curves, 8 were under 0.1 eV, and the rest were 0.12 to 2.3 eV. So a high barrier or a small cross-section here doesn't show that the real capture is slow."}, "known_error": "A random sample, of 69 levels of 25 defects, was repeated in HSE06 in a cell about twice as large, at one k-point. In gaps over 2 eV the levels moved by 0.3% of the gap on average, the relaxation energies by 1.5% of their mean and the barriers by 5% of theirs. In narrower gaps those were 1.3%, 7% and 27%, the last mostly in a few cases. Cross-sections typically moved under twofold, but at worst by over 10⁵ (in Ge). By the later, fuller set of those repeats, about one in nine distances between the minima, and one in seven Huang–Rhys factors, moved by 10% or more. Searching 26 crossings in all coordinates changed their barriers by about 20% of their mean, and lowered 5 by over 0.1 eV. In a small cell, VASP's HSE06 repeated 172 sums of the two relaxation energies to 0.3% of their mean in the wider gaps, and to 0.5% in the narrower. In one more it ended in another electronic state, and was 55% higher. A barrier that rests on an extended curve is rough. Searching 61 defects again, with three times the random moves, found a lower state at 7 of their 183 stable charges (4%).", "definitions": "Q is the mass-weighted distance along the straight line from the higher charge's minimum (x = 0) to the lower's (x = 1). A charge's relaxation energy is its energy at the other's structure above its own minimum. Its phonon energy is from the cell's curvature along Q about that minimum, and its Huang–Rhys factor counts the phonons in its relaxation. A barrier on the curves is the least classical energy at which the two states meet, with the carrier at its band's edge. Tunnelling or a crossing off the line can make a real activation energy far lower, and a repulsive centre's field adds to it. Marcus's is (released − λ)²/4λ, for the mean relaxation energy λ, where the two are within twofold. A capture is inverted if it releases more than the final charge's relaxation energy. Light's energies are vertical ones, between the level and that band's edge. They're given where they lie in the gap and both charges keep the carrier on the defect, and don't show that it glows. A width is at half height, for a Gaussian. It takes one vibration along the line for all those in the cell, and so is narrower than they would give wherever soft and stiff ones both take part. A cross-section is for direct capture by many phonons alone, into one final structure, and is the coefficient over √(3kT/m), with the density-of-states mass. It leaves out capture through excited or hydrogen-like states, other vibrations, Auger capture and light, so a real one can be far larger. The carrier is taken to be in its band, though many oxides trap holes by themselves. A host's atom between the sites, with an empty site beside it, has sometimes just swung aside by about 1 Å, with its bonds whole. A small v is a vacancy.", "notes_with_values_in_HSE06_unless_they_name_another_method": ["In this host HSE06 traps a hole with no defect, about 0.11 eV from its band's edge. So a defect binds one only by as much as its level is deeper than that.", "Some of these results are doubtful; see the notes after them."], "band_gap_eV": {"HSE06": 5.72, "DD-r²SCAN": 6.58, "HISS": 6.58, "r²SCAN": 4.59}, "level_above_valence_band_eV": {"HSE06": 0.89, "DD-r²SCAN": 1.12, "HISS": 1.37, "r²SCAN": 0.01}, "distance_between_the_minima_u½Å": {"HSE06": 6.29, "DD-r²SCAN": 6.32, "HISS": 6.39, "r²SCAN": 6.03}, "longest_move_of_an_atom_Å": {"HSE06": 0.9, "DD-r²SCAN": 0.9, "HISS": 0.93, "r²SCAN": 0.86}, "part_of_each_relaxation_energy_from_ions_beyond_the_cell_eV": 0.28, "states": [{"charge": 0, "net_spin_μB": 0, "structure_in_HSE06": "One O lies between the sites, with 1 O at 1.42 Å, 2 Hf at 2.20 to 2.51 Å and 1 Mg at 2.44 Å. One O lies between the sites, with 2 O at 1.42 to 1.45 Å and 1 Mg at 2.12 Å. One Mg lies 0.34 Å from a 7-fold site of Hf, with 7 O at 2.03 to 2.29 Å. One Mg lies on a 7-fold site of Hf, with 6 O at 2.03 to 2.44 Å. A 3-fold site of O is empty, 2.05 Å from the O, 1.17 Å from the O and 2.30 Å from the Mg. A 3-fold site of O is empty, 1.02 Å from the O, 2.40 Å from the O and 3.95 Å from the Mg. The two empty sites are 2.79 Å apart.", "relaxation_energy_eV": {"HSE06": 1.65, "DD-r²SCAN": 1.76, "HISS": 2.31, "r²SCAN": 0.59}, "phonon_energy_meV": {"HSE06": 64, "DD-r²SCAN": 63, "HISS": 72, "r²SCAN": 56}, "Huang_Rhys_factor": {"HSE06": 25.0, "DD-r²SCAN": 27.0, "HISS": 32.0, "r²SCAN": 8.9}}, {"charge": -1, "net_spin_μB": 1, "structure_in_HSE06": "One O lies between the sites, with 1 O at 1.31 Å and 1 Mg at 2.04 Å. One Mg lies 0.43 Å from a 7-fold site of Hf, with 7 O at 2.02 to 2.44 Å. One Mg lies on a 7-fold site of Hf, with 6 O at 2.02 to 2.31 Å. A 3-fold site of O is empty, 1.39 Å from the O, 2.36 Å from the Mg and 2.29 Å from the Mg.", "relaxation_energy_eV": {"HSE06": 4.33, "DD-r²SCAN": 4.52, "HISS": 4.93, "r²SCAN": 3.63}, "phonon_energy_meV": {"HSE06": 28, "DD-r²SCAN": 29, "HISS": 30, "r²SCAN": 27}, "Huang_Rhys_factor": {"HSE06": 150.0, "DD-r²SCAN": 150.0, "HISS": 160.0, "r²SCAN": 130.0}}], "electron_capture": {"reaction": "Mg_Hf–Mg_Hf(0) + e⁻ → Mg_Hf–Mg_Hf(-1)", "centre": "neutral", "energy_released_eV": {"HSE06": 4.83, "DD-r²SCAN": 5.46, "HISS": 5.21, "r²SCAN": 4.58}, "barrier_rests_on_an_extended_curve_in": "HISS", "barrier_on_the_curves_eV": {"HISS": 0.0}, "emitted_light_eV": {"HSE06": 0.5, "DD-r²SCAN": 0.94, "HISS": 0.27, "r²SCAN": 0.95}, "its_width_at_0_K_eV": {"DD-r²SCAN": 0.61, "r²SCAN": 0.51}, "doubts_on_the_cross_section": "In HSE06, DD-r²SCAN and r²SCAN the curves cross close to the minimum at which the coupling was taken, where a coupling that is linear in the move vanishes, so the cross-section may be off tenfold or more, mostly by being too small.", "direct_multiphonon_cross_section_at_300_K_cm²": {"HSE06": 1e-15, "DD-r²SCAN": 2.9e-17, "r²SCAN": 1.4e-17}, "its_range_among_the_hybrids_in_decades": 1.5, "in_HSE06": {"coupling_eV_per_u½Å": 0.17, "coupling_taken_at": "Mg_Hf–Mg_Hf(0)", "Sommerfeld_factor_at_300_K": 1.0, "coefficient_at_300_K_cm³_per_s": 9.8e-09, "cross_section_cm²": {"150 K": 1.2e-15, "450 K": 1.1e-15}, "its_activation_energy_near_300_K_eV": 0.0}}, "hole_capture": {"reaction": "Mg_Hf–Mg_Hf(-1) + h⁺ → Mg_Hf–Mg_Hf(0)", "centre": "attractive", "energy_released_eV": {"HSE06": 0.89, "DD-r²SCAN": 1.12, "HISS": 1.37, "r²SCAN": 0.01}, "barrier_rests_on_an_extended_curve_in": "r²SCAN", "absorbed_light_that_frees_the_carrier_eV": {"HSE06": 5.22, "DD-r²SCAN": 5.64, "HISS": 6.3, "r²SCAN": 3.64}, "doubts_on_the_cross_section": "An attractive centre often captures much faster through its hydrogen-like states.", "direct_multiphonon_cross_section_at_300_K_cm²": {"HSE06": 2.7e-17, "DD-r²SCAN": 1.4e-15, "HISS": 9.7e-19, "r²SCAN": 1.9e-17}, "its_range_among_the_hybrids_in_decades": 3.2, "in_HSE06": {"coupling_eV_per_u½Å": 0.048, "coupling_taken_at": "Mg_Hf–Mg_Hf(0)", "Sommerfeld_factor_at_300_K": 15.0, "coefficient_at_300_K_cm³_per_s": 1.8e-10, "cross_section_cm²": {"150 K": 1.5e-21, "450 K": 7.9e-16}, "its_activation_energy_near_300_K_eV": 0.26}}, "agreement_between_methods": {"the_level_lies": {"in the gap's lower half": "HSE06, DD-r²SCAN, HISS and r²SCAN"}, "the_lower_barrier_on_the_curves_is": {"the electron's": "HSE06 and HISS", "the hole's": "DD-r²SCAN and r²SCAN"}, "the_electron's_capture_is": {"inverted": "HSE06, DD-r²SCAN, HISS and r²SCAN"}, "the_hole's_capture_is": {"not inverted": "HSE06, DD-r²SCAN, HISS and r²SCAN"}, "range_of_λ_among_the_hybrids_as_percent_of_its_mean": 19}, "atoms_in_HSE06": {"orbital_that_takes_the_carrier": "By Löwdin's projections at x = 0.5 and one k-point, which can make like atoms differ, it has 34% on O2 (mostly p), 30% on O1 (mostly p) and 17% on O3 (mostly p), and 2% on the half of the atoms that is furthest from the defect.", "bonds_and_near_distances_that_change_most_Å_from_0_to_-1": ["O1–O2 1.417 → 2.674", "Hf1–O1 2.514 → 2.013", "O1–Mg2 2.437 → 2.107", "Hf2–O1 2.204 → 1.993", "Hf2–O12 2.113 → 2.291", "O3–Mg1 2.292 → 2.442"], "columns": "atom | place at x = 0, in Å from the defect's middle | move to x = 1, in Å | moments at x = 0 and 1, in μB | Bader charges likewise", "nearest_atoms": ["O1 | 0.18 0.08 -0.97 | 0.27 -0.71 -0.48 | 0.00 0.03 | -0.70 -1.38", "O2 | -0.03 0.89 0.17 | -0.11 0.40 0.14 | 0.00 0.54 | -0.21 -0.35", "Mg1 | -2.02 1.17 0.88 | -0.08 -0.05 -0.01 | 0.00 0.01 | 1.77 1.76", "Mg2 | 1.35 -1.59 0.38 | -0.06 0.01 -0.14 | 0.00 0.00 | 1.76 1.77", "O3 | -0.26 2.30 -0.08 | -0.02 0.27 0.17 | 0.00 0.33 | -0.73 -0.54", "O4 | -0.51 -2.33 0.08 | -0.06 -0.02 0.10 | 0.00 0.00 | -1.42 -1.41", "O5 | -3.35 2.37 1.83 | -0.01 0.00 0.00 | 0.00 0.00 | -1.46 -1.46", "O6 | 1.93 -2.90 1.82 | -0.02 0.03 -0.02 | 0.00 0.00 | -1.44 -1.43", "O7 | 2.33 -2.94 -0.84 | 0.02 -0.02 -0.01 | 0.00 0.00 | -1.44 -1.44", "O8 | -2.84 -0.35 2.04 | 0.00 -0.02 -0.01 | 0.00 0.00 | -1.44 -1.45", "O9 | -2.46 -0.26 -0.58 | 0.03 -0.01 -0.03 | 0.00 0.00 | -1.43 -1.44", "Hf1 | -1.36 -1.76 -1.70 | 0.14 0.03 -0.01 | 0.00 0.00 | 2.75 2.77", "O10 | -0.90 1.86 2.55 | -0.04 -0.03 0.07 | 0.00 0.03 | -1.40 -1.38", "O11 | 2.12 -0.28 1.95 | -0.02 0.03 0.00 | 0.00 0.00 | -1.46 -1.45", "Hf2 | 1.75 0.90 -2.28 | -0.11 -0.13 0.08 | 0.00 0.00 | 2.76 2.76", "Hf3 | 1.32 3.85 0.38 | 0.07 0.07 0.01 | 0.00 0.01 | 2.75 2.73", "O12 | 2.76 2.33 -3.46 | -0.01 0.01 0.01 | 0.00 0.00 | -1.40 -1.41"]}, "curves_in_HSE06": {"columns": "x | Q in u½Å | the cell's energy in eV above its own minimum, of Mg_Hf–Mg_Hf(0) | of Mg_Hf–Mg_Hf(-1). Brackets mark a point that the curve leaves out, as one charge's electrons are changing their state there or before it, and a dash one that wasn't obtained.", "points": ["-0.28 | -1.76 | 2.664 | (7.442)", "-0.22 | -1.40 | 1.448 | 6.142", "-0.16 | -1.00 | 0.620 | 5.207", "-0.12 | -0.77 | 0.334 | 4.849", "0.00 | 0.00 | 0.000 | 4.045", "0.12 | 0.79 | 0.176 | 3.006", "0.25 | 1.57 | 0.492 | 1.983", "0.38 | 2.36 | 0.774 | 1.280", "0.50 | 3.15 | 0.975 | 0.811", "0.62 | 3.93 | 1.107 | 0.475", "0.75 | 4.72 | 1.197 | 0.223", "0.88 | 5.50 | 1.275 | 0.059", "1.00 | 6.29 | 1.370 | 0.000", "1.20 | 7.52 | (1.616) | 0.152", "1.39 | 8.72 | (2.045) | 0.605", "1.58 | 9.97 | (2.752) | 1.403", "1.79 | 11.27 | (3.809) | 2.607"]}, "host_crystal": {"primitive_cell_Å": ["5.1136 0.0000 -0.0068", "0.0000 5.1816 0.0000", "-0.8647 0.0000 5.2237"], "supercell_matrix": [[-1, 2, -1], [1, 2, 1], [2, -1, -1]], "nearest_image_Å": 12.4, "means_over_directions_in_r²SCAN": {"optical_permittivity": 4.55, "static_permittivity": 17.6, "mean_longitudinal_optical_phonon_meV": 83}, "masses_of_one_band_and_valley_in_HSE06": {"electron": {"density_of_states": 1.6, "harmonic_mean": 1.3}, "hole": {"density_of_states": 3.1, "harmonic_mean": 2.7}}}, "notes_on_the_results": {"notes_with_values_in_HSE06_unless_they_name_another_method": ["This Mg_Hf–Mg_Hf(0) lies 0.77 eV above the lowest that was found at that charge, and so is metastable. The level between the two charges' lowest states is at 1.66 eV from the valence band's edge.", "At the other charge's structure Mg_Hf–Mg_Hf(0) has a lower electronic state than the one whose values are given: by 0.61 eV in HSE06 (net spin 0 μB), 0.74 eV in DD-r²SCAN (net spin 2 μB), 0.78 eV in HISS (net spin 0 μB) and 0.34 eV in r²SCAN (net spin 0 μB).", "Mg_Hf–Mg_Hf(-1) is never the lowest charge (a negative U), by at least 0.05 eV: 0 and -2 are equal at 1.61 eV from the valence band's edge.", "In HSE06, DD-r²SCAN, HISS and r²SCAN an atom moves by over 0.6 Å, so one straight vibration describes the change only roughly.", "In HISS the carrier changes its orbital on the defect between the minima. The curves keep to one orbital, so barriers beyond that change are less sure.", "In r²SCAN the relaxation energy of Mg_Hf–Mg_Hf(0) is from a calculated point that the curves leave out, where the carrier has partly spread. The extended curve passes above it, at 0.84 eV, since the spreading lowers that point and the extension can overshoot, so the hole's barrier is rough."]}, "run_times": ["HSE06 relaxation and search for lower electronic states in our DFT code, 4 runs (144 atoms): 28 to 59 s each on one H100.", "HSE06 in our DFT code: both charges' relaxations, the points of both curves, and the searches for lower electronic states (144 atoms): 314 s on one H100.", "HSE06 relaxation of the perfect supercell, and band edges in the primitive cell, in our DFT code (144 atoms): 19 s on one H200.", "HSE06 electron–phonon couplings with the band edges in our DFT code (144 atoms): 70 s on one H100.", "DD-r²SCAN in our DFT code: both charges' relaxations, the points of both curves, and the searches for lower electronic states (144 atoms): 429 s on one H100.", "DD-r²SCAN relaxation of the perfect supercell, and band edges in the primitive cell, in our DFT code (144 atoms): 17 s on one H200.", "HISS in our DFT code: both charges' relaxations, the points of both curves, and the searches for lower electronic states (144 atoms): 415 s on one H100.", "HISS relaxation of the perfect supercell, and band edges in the primitive cell, in our DFT code (144 atoms): 49 s on one H200.", "r²SCAN in our DFT code: both charges' relaxations, the points of both curves, and the searches for lower electronic states (144 atoms): 2,562 s on 32 vCPUs (AMD EPYC 9755).", "r²SCAN relaxation of the perfect supercell, and band edges in the primitive cell, in our DFT code (144 atoms): 20 s on 32 vCPUs (AMD EPYC)."]}